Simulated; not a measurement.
{"formula": "Cs3KCr2O8", "space_group": "P-3m1", "property": "electric field gradients and quadrupole couplings", "method": {"name": "r²SCAN", "program": "dft", "known_error": "In our tests on 74 crystals, 83 quadrupole couplings of various elements lay typically 10% from the measured ones, and within 25% four times in five, though small ones can be far off."}, "notes": ["The gradients are for atoms at rest. Vzz is the tensor's principal value of largest size. A coupling is the size of eQVzz/h, for the isotope's tabulated quadrupole moment Q (Stone, IAEA, INDC(NDS)-0833, 2021). A site's number counts its element's sites in the structure's order.", "The remaining notes are on the crystal's structure and ground state.", "In a chromate or an alkali metal's vanadate, the gap in r²SCAN can be too wide, as four were by 15 to 23% in our tests."], "structure": {"cell": {"a": 6.309, "c": 8.255}, "sites": [["Cs", "1a", 0, 0, 0], ["Cs", "2d", "1/3", "2/3", 0.3281], ["K", "1b", 0, 0, 0.5], ["Cr", "2d", "1/3", "2/3", 0.7741], ["O", "2d", "1/3", "2/3", 0.9705], ["O", "6i", 0.1915, 0.8085, 0.7051]], "relaxed_in": "r²SCAN", "starting_structure": "a calculated one from the Alexandria database"}, "values": {"sites": {"Cs1": {"Vzz_1e21_V_per_m2": -5.72, "asymmetry": 0.0, "isotope": "133Cs", "quadrupole_coupling_size_MHz": 0.474, "highest_NQR_line_MHz": 0.102}, "Cs2": {"Vzz_1e21_V_per_m2": 0.63, "asymmetry": 0.0, "isotope": "133Cs", "quadrupole_coupling_size_MHz": 0.052, "highest_NQR_line_MHz": 0.011}, "K": {"Vzz_1e21_V_per_m2": -1.36, "asymmetry": 0.0, "Vzz_axis": "along c", "isotope": "39K", "quadrupole_coupling_size_MHz": 1.99, "highest_NQR_line_MHz": 0.993}, "Cr": {"Vzz_1e21_V_per_m2": -1.03, "asymmetry": 0.0, "isotope": "53Cr", "quadrupole_coupling_size_MHz": 3.73, "highest_NQR_line_MHz": 1.86}, "O1": {"Vzz_1e21_V_per_m2": 2.56, "asymmetry": 0.0, "isotope": "17O", "quadrupole_coupling_size_MHz": 1.58, "highest_NQR_line_MHz": 0.475}, "O2": {"Vzz_1e21_V_per_m2": 3.21, "asymmetry": 0.44, "isotope": "17O", "quadrupole_coupling_size_MHz": 1.99, "highest_NQR_line_MHz": 0.577}}}, "ground_state": {"method": "r²SCAN", "program": "dft", "energy_above_hull_meV_per_atom": 5, "magnetic_order": "none"}, "run_times": {"this_property": ["r²SCAN single point with electric field gradients (14 atoms, 144 k-points): 19 s on 4 vCPUs (Intel Xeon)."]}}